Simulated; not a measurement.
{"formula": "Fr2NiH6", "space_group": "Fm-3m", "property": "band gap", "method": {"name": "HSE06, without phonons or spin–orbit coupling, but for the values that name the coupling", "program": "dft", "known_error": "In our tests on eight compounds of Cr, Fe, Co or Ni without moments, HSE06's gap was always wider than the measured one, by 0.5 to 2.3 eV, about as much as it lay above plain r²SCAN's."}, "notes": ["The change that spin–orbit coupling makes to the gap is from HSE06 made self-consistent with it.", "The remaining notes are on the crystal's structure and ground state.", "Nearly all the compounds of Fr from which the hull is built are copies of like elements' compounds, so a missing competing phase is likelier than usual."], "values": {"band_gap_eV": 4.49, "gap_type": "direct", "valence_top_at": "X", "conduction_bottom_at": "X", "least_direct_gap_eV": 4.49, "band_gap_with_spin_orbit_eV": 4.34, "least_direct_gap_with_spin_orbit_eV": 4.34}, "structure": {"cell": {"a": 8.959}, "sites": [["Fr", "8c", 0.25, 0.25, 0.25], ["Ni", "4a", 0, 0, 0], ["H", "24e", 0.1674, 0, 0]], "relaxed_in": "r²SCAN", "starting_structure": "a guess, made by putting other elements into another crystal's structure, with its cell estimated from like compounds, by learned potentials and a fit to DFT's volumes"}, "ground_state": {"method": "r²SCAN", "program": "dft", "energy_above_hull_meV_per_atom": 0, "band_gap_eV": 3.81, "band_gap_with_spin_orbit_eV": 3.68, "magnetic_order": "none"}, "run_times": {"this_property": ["HSE06 single point with band energies, 3 runs (9 atoms, 3×3×3 k-mesh): from 6 s to 14 s (both of those: bands at 1 k-point) on 16 vCPUs (Intel Xeon), summing to 29 s.", "HSE06+SOC single point with band energies (9 atoms, 3×3×3 k-mesh, bands at 1 k-point): 2.3 min on 32 vCPUs (Intel Xeon).", "Together these used 80 vCPU-minutes."]}}